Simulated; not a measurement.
{"formula": "SrAuAl4Ge2", "space_group": "R-3m", "property": "relaxed structure and formation energy", "method": {"name": "r²SCAN", "program": "our DFT code", "known_error": "On alloys and other crystals with few anions or none in our tests, it missed measured formation enthalpies by 0.05 eV per atom and volumes by 1.5% on average. Its competing phases and elements may have used one too. Put on one zero, their energies agreed within 0.13 meV per atom in nine of ten, but about one magnetic run in fifty ended in another state."}, "notes": ["A learned potential took the relaxation's first steps, and DFT finished it. No distortion of lower symmetry was looked for, except any that an order of spins or orbitals brings, so the crystal may be unstable against one.", "The values with spin–orbit coupling rest on a further run, with no atom moved. All the others leave it out. In our tests on six compounds, our DFT code and VASP differed by 0.01 eV per atom on average in the coupling's effect on the formation energy.", "The hull is built from a list of measured and predicted phases of these elements, in the same method. Most of those were relaxed by a learned potential and then loosely by DFT, which in a few left the potential's cell as it was.", "In our tests the cohesive energies of 22 transition metals missed by 0.4 eV per atom on average, and a compound carries its elements' errors in proportion.", "The states at the Fermi level are averaged over about 0.1 eV.", "A label such as Al1 counts that element's sites, in the structure's order.", "The formation energy is relative to fcc Sr (ferromagnetic in r²SCAN, unlike the real metal; the moments lower that metal by about 8 meV per Sr atom), fcc Au, fcc Al and diamond Ge.", "Our list of phases has no other structure of this formula, so none was compared."], "values": {"formation_energy_eV_per_atom": -0.492, "energy_above_hull_meV_per_atom": 0, "cohesive_energy_eV_per_atom": 3.91, "band_gap_eV": 0.0, "states_at_fermi_level_per_eV_per_atom": 0.16, "unenhanced_sommerfeld_coefficient_mJ_per_K2_per_mol_of_atoms": 0.39, "density_g_per_cm3": 5.26, "volume_Å3_per_atom": 21.21, "magnetic_order": "none", "formation_energy_with_spin_orbit_eV_per_atom": -0.511, "band_gap_with_spin_orbit_eV": 0.0, "states_at_fermi_level_with_spin_orbit_per_eV_per_atom": 0.17, "dimensions_of_bonding": 3, "is_polar": false, "nearest_neighbours_Å": {"Al–Ge": 2.58, "Au–Al": 2.59, "Sr–Ge": 3.18}, "neighbours": {"Sr": "6 Ge at 3.18 Å [octahedron, angles 83 to 97°]", "Au": "8 Al (6 at 2.59 and 2 at 2.62 Å) [cube]", "Al1": "1 Ge at 2.58 Å, 3 Au at 2.59 Å and 6 Al (3 at 2.99 and 3 at 3.01 Å)", "Al2": "3 Ge at 2.58 Å, 1 Au at 2.62 Å and 3 Al at 2.99 Å", "Ge": "4 Al at 2.58 Å and 3 Sr at 3.18 Å"}, "shortest_distances_of_other_pairs_Å": {"Sr–Al": 3.78}, "lowest_mixture_of_other_formulas": [{"formula": "SrAl2Ge2", "space_group": "P-3m1", "share_of_atoms": 0.625, "formation_energy_eV_per_atom": -0.489, "structure_is_from": "the Materials Project"}, {"formula": "AuAl2", "space_group": "Fm-3m", "share_of_atoms": 0.375, "formation_energy_eV_per_atom": -0.483, "structure_is_from": "the Materials Project"}], "energy_above_that_mixture_meV_per_atom": -5}, "structure": {"cell": {"a": 4.213, "c": 33.104}, "sites": [["Sr", "3a", 0, 0, 0], ["Au", "3b", 0, 0, 0.5], ["Al", "6c", 0, 0, 0.1934], ["Al", "6c", 0, 0, 0.4209], ["Ge", "6c", 0, 0, 0.2714]], "relaxed_in": "r²SCAN", "before_relaxation": {"source": "a calculated one, made by putting other elements into a structure from the Materials Project or the Crystallography Open Database and relaxing it with the learned potential PET-OMat", "space_group": "R-3m", "cell": {"a": 4.251, "c": 33.112}, "sites": [["Sr", "3a", 0, 0, 0], ["Au", "3b", 0, 0, 0.5], ["Al", "6c", 0, 0, 0.1934], ["Al", "6c", 0, 0, 0.4204], ["Ge", "6c", 0, 0, 0.2714]]}}, "notes_on_the_results": {"notes": ["The relaxed crystal is itself among the listed phases, one built by analogy with a form of NdAuAl₄Ge₂.", "No moments survive from a start with parallel spins."]}, "run_times": {"relaxation_and_ground_state": ["The learned potential PET-MAD, first guess at the structure, which DFT may not use (8 atoms): 11 s on 4 vCPUs (Intel Xeon).", "Our DFT code, r²SCAN single point, 4 runs (8 atoms): from 9 s (64 k-points, spin-polarised) to 13 s (675 k-points) on 4 vCPUs (AMD EPYC), summing to 43 s.", "Our DFT code, r²SCAN relaxation (8 atoms, 338 k-points, 6 steps): 10 s on 16 vCPUs (AMD EPYC).", "Our DFT code, r²SCAN single point with band energies (8 atoms, 338 k-points, bands at 144 k-points): 10 s on 16 vCPUs (AMD EPYC).", "Our DFT code, r²SCAN single point with density of states (8 atoms, 121 k-points, 968-point k-mesh for the density of states): 12 s on 4 vCPUs (AMD EPYC).", "Our DFT code, r²SCAN+SOC single point with density of states (8 atoms, 121 k-points, 968-point k-mesh for the density of states): 20 s on 16 vCPUs (AMD EPYC).", "Together these used 15 vCPU-minutes."]}}